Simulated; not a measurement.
{"formula": "Mo2N", "space_group": "I4_1/amd", "property": "the elastic constants, and the bulk, shear and Young's moduli", "method": {"name": "small strains, starting from the crystal as relaxed in vdW-DF2", "program": "VASP 6.6.1", "run_in": "vdW-DF2", "as_run": ["VASP strained the relaxed crystal, in vdW-DF2."], "in_general": "The cell is strained slightly along each independent direction, its atoms are relaxed, and the elastic constants are read from the stresses, in the ground state's own method and magnetic order. The moduli are Hill's means for a dense polycrystal at 0 K. They say how a perfect crystal gives at first, and nothing of when it yields or breaks. Our DFT code, VASP or ABINIT gives the forces and stresses, and our own scripts fit the constants to them. Outside our DFT code they also relax the atoms, and they correct VASP's stress for its cutoff."}, "notes": ["VASP strained the relaxed crystal, in vdW-DF2."], "caution": "Some of these results are doubtful; see the notes after them.", "values": {"bulk_modulus_in_GPa": 254, "shear_modulus_in_GPa": 59, "Young's_modulus_in_GPa": 165}, "structure": {"origin_choice": 2, "cell": {"a": 4.358, "c": 8.168}, "sites": [["Mo", "8e", 0, 0.25, 0.1388], ["N", "4a", 0, 0.75, 0.125]], "relaxed_in": "vdW-DF2", "starting_structure": "a measured one from the Crystallography Open Database"}, "notes_on_the_results": {"notes": ["Elastic constants in GPa (atoms relaxed under strains of about 2%, x along a and y in the plane of a and b): C₁₁ = 432, C₁₂ = 124, C₁₃ = 214, C₃₃ = 320, C₄₄ = 22.6, C₆₆ = 128.", "A polycrystal, by Hill's mean: bulk modulus 254 GPa, shear modulus 59.2 GPa, Young's modulus 165 GPa, Poisson's ratio 0.39. The crystal is so anisotropic that the mean is only a rough guide, since Reuss's and Voigt's bounds put the shear modulus between 41.6 and 76.8 GPa.", "The constants are rough, as the different strains' results disagree by up to 52 GPa.", "A strain moves atoms by up to 0.08 Å, so a constant may depend on the strain's size."], "on_the_method": {"caveats": ["The constants are rough, as the different strains' results disagree by up to 52 GPa."]}}, "run_times": {"this_calculation": ["The learned potential PET-OMat, finite-difference Hessian to precondition DFT's relaxation, 5 runs (6 atoms): 10 to 13 s each on 4 vCPUs, summing to 60 s.", "VASP, vdW-DF2 relaxation in a fixed cell for the elastic constants, 5 runs (6 atoms, 16×16×16 k-mesh): from 7.6 min (3 steps) to 3.3 h (15 steps) on 16 vCPUs, summing to 4.8 h.", "VASP, vdW-DF2 single point for the elastic constants (6 atoms, 16×16×16 k-mesh): 3.2 min on 16 vCPUs (AMD EPYC).", "Together these used 78 vCPU-hours."]}}